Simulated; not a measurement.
{"subject": "A step of wet etching: the Si–H bond of Si(SiH₃)₃–H, attacked in water by peracetic acid, as an oxidant, with 3 further water molecules", "context": "The cluster is a free molecule that stands for one site of silicon, with no lattice to hold it. The etchant is met in mixtures of HF, H₂O₂ and acetic acid. Clusters and etchants are crossed systematically, so this needn't be a workable etch, and one step's rate isn't a film's etch rate.", "cluster_smiles": "[SiH3][Si:1]([SiH3])([SiH3])[H:2]", "etchant_smiles": "[OH:3][O:4]C(C)=O", "numbered_atoms": "1 is the centre, 2 leaves it, and 3 or an atom like it attacks, and parts from 4. Protons on N, O, S and halogens are free to move, so the names are of the starting forms.", "total_charge": 0, "method": {"search": "A learned potential (OrbMol-v2), with a correction for the solvent that we fitted to DFT, searched at random for the complexes, intermediates and saddles, with protons passing directly or by way of the other molecules. It kept only paths on which the named etchant breaks the named bond, though a water may bind the centre too, and which leave the cluster's other bonds whole. So an attack by another of the molecules, on another bond or on a capping group may be faster. Most of that search ran on a quicker network that we taught to copy the potential, which then refined the lowest. A further search sought only a 1,2-shift, in which the oxidant's O binds one end of the bond, and the other end moves on to it as the oxidant splits. All structures are closed shells, so no path by way of radicals, or of the solid's own electrons and holes, was searched.", "structures_and_vibrations": "B3LYP-D4 in PySCF, in a C-PCM continuum of water with SMD's radii (but at least 2 Å for metals), then converged the lowest candidates, followed each saddle downhill to both its ends by relaxations in short steps, and gave the vibrations, by differences of its forces. Its basis is def2-SVP on H to F, and def2-TZVP on heavier atoms without the main groups' f functions, with diffuse functions on N, chalcogens and halogens. Every structure, vibration and energy here is from DFT or beyond. ", "energies": "Final energies are single points by PySCF, in the def2-TZVPD basis with density fitting, in SMD's continuum of water at 25 °C, with SMD18's radii for Br and I and at least 2 Å for each metal. Elements past Kr have def2's scalar-relativistic core potentials, and there is no other relativity, no spin–orbit coupling and no counterpoise correction. The second continuum is C-PCM, with 1.2 times the van der Waals radii (1.32 Å for H, and at least 2.4 Å for metals) and no surface tensions. The values in a vacuum are on the same structures. There most ions with two or more negative charges don't bind their last electrons, which only the basis holds in. CCSD(T) is a composite estimate of its basis limit in a vacuum, with ωB97M-V's solvation energy added: Hartree–Fock in quadruple zeta, MP2's correlation extrapolated from triple and quadruple zeta (both by PySCF), and Psi4's DLPNO-CCSD(T) less its local MP2 in triple zeta, with its normal cut-offs, but for a tight one on pairs and looser ones on triples. The bases are jun-cc-pV(n+d)Z for H, B to F and Al to Cl, cc-pwCVnZ for the d block, and aug-cc-pwCVnZ less its highest diffuse shell for the heavier p block, with core potentials from Cu on. The d block's outer cores and the heavier p block's d shells are correlated, and other cores are frozen. On 14 small reactions of ours, the local approximation was 0.014 eV (0.6% of their mean size) from canonical CCSD(T) on average, and at most 0.04 eV (3%), and bound every complex a little too weakly.", "charges_and_bond_orders": "Charges, Wiberg's bond orders (both in intrinsic atomic orbitals) and frontier levels are ωB97M-V's in SMD. Atoms are numbered by their lines in that point's own structure, and angles are in degrees.", "free_energies": "A free energy adds to each method's energy the zero-point and thermal terms of a rigid rotor and harmonic oscillator, with Grimme's free-rotor entropy for soft modes, at 1 mol/L. Each state is the lowest arrangement that was found for it, with no symmetry number or entropy of conformers, so values are for one bond. Changes of conformer and of hydrogen bonds, the moves of protons away from an intermediate's centre or within the reactants' and products' complexes, and a metal's uptake of water are all taken to be fast.", "barriers_and_rates": "The barrier is the largest rise in free energy along the path, from the separate reactants, their complex, or any intermediate that is reached before that rise's top. B3LYP-D4, with estimated thermal terms, judges which minima off the path are so reached. But where such a minimum seemed deep enough to raise the barrier, and its way in lay within about 30 kJ/mol of that top, ωB97M-V at 25 °C settles it for all methods. Every method's barrier is along the path that is lowest by ωB97M-V, which needn't be its own lowest. Rates are Eyring's, with no tunnelling or recrossing. The continuum is that of pure water at 25 °C at every temperature, which is a rough stand-in for a hot or concentrated bath, and its own entropy is counted in the energy. Bringing molecules together costs a gas's entropy here, so a barrier from the separate reactants probably grows too fast with temperature, by roughly 15 kJ/mol in 100 K, and these rates give no reliable activation energy."}, "known_errors": "These calculations missed their check against measurements, in every method. On 31 measured rates of molecules in water, ωB97M-V's barriers are 13 kJ/mol (17%) off on average, which is over a hundredfold in rate. It orders 49 of 53 clearly different pairs of molecules' rates rightly, but its differences are about as far off as the measured ones are large. Against 19 etch rates of Si, Ge and their compounds, each taken as one site's barrier, it's 27 kJ/mol (30%) off, and orders only 16 of 21 clear pairs rightly, so it doesn't predict selectivities. Its 22 activation energies are 30 kJ/mol (51%) too low on average. No molecule tested an oxidation, fluoride's attack on Si, or any bond of Si or Ge but Si–O, and nothing tested HfO₂, ZrO₂, a low-k film or any III–V compound but AlN. For Si–Si and Si–H bonds, ωB97M-V's barriers are 4 kJ/mol (5%) off on average against five etch rates of silicon, in baths with no oxidant. In our oxidations by peroxides, ωB97M-V is on average 14 kJ/mol (about 12% of the barrier) above CCSD(T) at 100 highest saddles whose O–O is over 1.7 Å, by up to 49, but on average level with it at 292 shorter ones. So a barrier with a long O–O is probably too high, and its choice between two mechanisms with unlike O–O lengths is unreliable. The products' complex is the lowest oxidised form that was found, which may lie further steps beyond the last saddle. In our own tests, three new searches in place of the one, with an earlier and less thorough way of following them up, moved 102 barriers by 4 kJ/mol (6%) on average, 13 of them by over 10, and by at most 26. Converging and vibrating the structures again in a triple-zeta basis on every atom moved 21 smaller cases' barriers by 1.2 kJ/mol (1.4%) on average, and by at most 4. The forces leave out the grid's response. Adding it, on a finer grid, moved 34 structures' free energies by 0.3 kJ/mol on average (0.4% of a typical barrier), and by at most 3.", "separate_reactants": {"about": "The zero of every level is the cluster alone at 1 mol/L, and the etchant together with its waters at 1 mol/L, each in the continuum.", "cluster": {"centre": "Si2", "centre's_charge": -0.0, "centre's_neighbours": [{"atoms": "Si2–H8", "group": "H, which leaves", "length_ang": 1.491, "bond_order": 0.96, "charge": -0.09}, {"atoms": "Si2–Si1", "group": "SiH₃", "length_ang": 2.346, "bond_order": 1.0, "charge": 0.41, "angle_from_the_leaving_atom": 109}, {"atoms": "Si2–Si3", "group": "SiH₃", "length_ang": 2.346, "bond_order": 1.0, "charge": 0.41, "angle_from_the_leaving_atom": 109}, {"atoms": "Si2–Si4", "group": "SiH₃", "length_ang": 2.346, "bond_order": 1.0, "charge": 0.41, "angle_from_the_leaving_atom": 109}], "highest_filled_eV": -9.767, "lowest_empty_eV": 1.078}, "etchant_with_its_waters": {"molecules": "C₂H₄O₃ + 3 H₂O", "highest_filled_eV": -11.032}}, "mechanism": "oxidation in one step", "lowest_path_found": [{"point": "the reactants' complex", "molecules": "C₂H₄O₃ + Si₄H₁₀ + 3 H₂O", "free_energy_at_25_C_kJ_per_mol": {"ωB97M-V": 22.9, "PBE0-D3(BJ)": 22.2, "r²SCAN-D4": 24.3, "LC-ωPBE-D3(BJ)": 21.2, "CCSD(T)": 26.2, "ωB97M-V in C-PCM": 33.0}, "energy_without_thermal_terms_by_ωB97M-V_kJ_per_mol": -29.7, "centre": "Si2", "centre's_charge": -0.01, "centre's_neighbours": [{"atoms": "Si2–H5", "group": "H, which leaves", "length_ang": 1.486, "bond_order": 0.96, "charge": -0.1}, {"atoms": "Si2–Si1", "group": "SiH₃", "length_ang": 2.346, "bond_order": 1.0, "charge": 0.41, "angle_from_the_leaving_atom": 109}, {"atoms": "Si2–Si3", "group": "SiH₃", "length_ang": 2.346, "bond_order": 1.0, "charge": 0.42, "angle_from_the_leaving_atom": 109}, {"atoms": "Si2–Si4", "group": "SiH₃", "length_ang": 2.345, "bond_order": 1.0, "charge": 0.4, "angle_from_the_leaving_atom": 110}]}, {"point": "saddle 1", "what": "Between the two ends of its descents, Si2–O6 forms, H5–O6 forms, Si2–H5 breaks, O6–O7 breaks and H30 moves from O12 to O10.", "unstable_mode_per_cm": "583i", "that_mode_mostly_changes": ["H5–O6", "O6–O7"], "free_energy_at_25_C_kJ_per_mol": {"ωB97M-V": 143.7, "PBE0-D3(BJ)": 125.2, "r²SCAN-D4": 95.1, "LC-ωPBE-D3(BJ)": 163.0, "CCSD(T)": 141.4, "ωB97M-V in C-PCM": 155.1}, "energy_without_thermal_terms_by_ωB97M-V_kJ_per_mol": 93.4, "centre": "Si2", "centre's_charge": 0.34, "centre's_neighbours": [{"atoms": "Si2–H5", "group": "H, which leaves", "length_ang": 1.558, "bond_order": 0.66, "charge": -0.1}, {"atoms": "Si2–Si1", "group": "SiH₃", "length_ang": 2.352, "bond_order": 0.95, "charge": 0.34, "angle_from_the_leaving_atom": 127}, {"atoms": "Si2–Si3", "group": "SiH₃", "length_ang": 2.345, "bond_order": 0.96, "charge": 0.35, "angle_from_the_leaving_atom": 120}, {"atoms": "Si2–Si4", "group": "SiH₃", "length_ang": 2.422, "bond_order": 0.84, "charge": 0.26, "angle_from_the_leaving_atom": 88}, {"atoms": "Si2–O6", "group": "O(O)", "length_ang": 1.834, "bond_order": 0.42, "charge": -0.55, "hydrogen_bonds_accepted": 1, "angle_from_the_leaving_atom": 62}], "other_changing_bonds": [{"atoms": "H5–O6", "length_ang": 1.764, "bond_order": 0.18}, {"atoms": "O6–O7", "length_ang": 1.676, "bond_order": 0.68}, {"atoms": "O10–H30", "length_ang": 1.542, "bond_order": 0.17}, {"atoms": "O12–H30", "length_ang": 1.024, "bond_order": 0.65}]}, {"point": "the products' complex", "molecules": "Si₄H₁₀O + C₂H₄O₂ + 3 H₂O", "free_energy_at_25_C_kJ_per_mol": {"ωB97M-V": -381.1, "PBE0-D3(BJ)": -380.0, "r²SCAN-D4": -375.3, "LC-ωPBE-D3(BJ)": -383.6, "CCSD(T)": -386.1, "ωB97M-V in C-PCM": -374.9}, "energy_without_thermal_terms_by_ωB97M-V_kJ_per_mol": -443.7, "centre": "Si2", "centre's_charge": 0.5, "centre's_neighbours": [{"atoms": "Si2–H5", "group": "H(O), which leaves", "length_ang": 2.311, "bond_order": 0, "charge": 0.38}, {"atoms": "Si2–Si1", "group": "SiH₃", "length_ang": 2.359, "bond_order": 0.95, "charge": 0.35}, {"atoms": "Si2–Si3", "group": "SiH₃", "length_ang": 2.348, "bond_order": 0.97, "charge": 0.38}, {"atoms": "Si2–Si4", "group": "SiH₃", "length_ang": 2.355, "bond_order": 0.95, "charge": 0.36}, {"atoms": "Si2–O6", "group": "OH", "length_ang": 1.674, "bond_order": 0.74, "charge": -0.89, "hydrogen_bonds_accepted": 1}]}], "barrier": {"at_25_C_kJ_per_mol": {"ωB97M-V": 143.7, "PBE0-D3(BJ)": 125.2, "r²SCAN-D4": 95.1, "LC-ωPBE-D3(BJ)": 163.0, "CCSD(T)": 141.4, "ωB97M-V in C-PCM": 155.1}, "range_over_the_methods_kJ_per_mol": 67.9, "that_range_as_percent_of_ωB97M-V's_barrier": 47, "by_ωB97M-V_it_runs": "from the separate reactants to saddle 1", "its_parts_by_ωB97M-V_kJ_per_mol": {"energy_in_a_vacuum": 116.8, "the_continuum": -23.4, "zero_point_energy": -3.3, "thermal_enthalpy": 1.1, "minus_T_times_entropy": 52.6}, "the_same_rise_by_the_structures'_B3LYP-D4_kJ_per_mol": 129.0}, "rates": [{"celsius": 25, "barrier_by_ωB97M-V_kJ_per_mol": 143.7, "log10_of_the_rate_per_second_with_1_mol_per_L_of_etchant": {"ωB97M-V": -12.4, "PBE0-D3(BJ)": -9.1, "r²SCAN-D4": -3.9, "LC-ωPBE-D3(BJ)": -15.8, "CCSD(T)": -12.0, "ωB97M-V in C-PCM": -14.4}, "log10_of_the_dilute_rate_constant_from_the_separate_reactants_by_ωB97M-V_L_per_mol_s": -12.4}, {"celsius": 80, "barrier_by_ωB97M-V_kJ_per_mol": 153.8, "log10_of_the_rate_per_second_with_1_mol_per_L_of_etchant": {"ωB97M-V": -9.9, "PBE0-D3(BJ)": -7.1, "r²SCAN-D4": -2.7, "LC-ωPBE-D3(BJ)": -12.7, "CCSD(T)": -9.5, "ωB97M-V in C-PCM": -11.6}}], "rival_saddles": [{"between_the_same_states_as": "saddle 1", "point": "saddle 2", "what": "Between the two ends of its descents, Si2–O6 forms, H5–O6 forms, Si2–H5 breaks, O6–O7 breaks, H23 moves from O6 to O11 and H27 moves from O11 to O7.", "unstable_mode_per_cm": "786i", "that_mode_mostly_changes": ["H5–O6", "Si2–H5"], "free_energy_at_25_C_kJ_per_mol": {"ωB97M-V": 144.4, "PBE0-D3(BJ)": 113.6, "r²SCAN-D4": 76.6, "LC-ωPBE-D3(BJ)": 165.2, "CCSD(T)": 123.4, "ωB97M-V in C-PCM": 149.4}, "energy_without_thermal_terms_by_ωB97M-V_kJ_per_mol": 99.2, "centre": "Si2", "centre's_charge": 0.04, "centre's_neighbours": [{"atoms": "Si2–H5", "group": "H, which leaves", "length_ang": 1.597, "bond_order": 0.62, "charge": 0.02}, {"atoms": "Si2–Si1", "group": "SiH₃", "length_ang": 2.347, "bond_order": 0.99, "charge": 0.42, "angle_from_the_leaving_atom": 109}, {"atoms": "Si2–Si3", "group": "SiH₃", "length_ang": 2.349, "bond_order": 0.99, "charge": 0.43, "angle_from_the_leaving_atom": 106}, {"atoms": "Si2–Si4", "group": "SiH₃", "length_ang": 2.347, "bond_order": 0.99, "charge": 0.43, "angle_from_the_leaving_atom": 103}, {"atoms": "Si2–O6", "group": "OH(O)", "length_ang": 2.901, "bond_order": 0.12, "charge": -0.44, "hydrogen_bonds_accepted": 0, "angle_from_the_leaving_atom": 10}], "other_changing_bonds": [{"atoms": "H5–O6", "length_ang": 1.352, "bond_order": 0.3}, {"atoms": "O6–O7", "length_ang": 1.768, "bond_order": 0.58}, {"atoms": "O6–H23", "length_ang": 1.021, "bond_order": 0.67}]}], "net_reaction": {"about": "That bond's reaction with the neutral reagent, between separate molecules in the continuum with no explicit water, each at 1 mol/L but for water, which is pure. The path's own products may differ from these, as by taking up water. Against eight measured equilibria, ωB97M-V's net reactions are 28 kJ/mol (109%) too favourable for the four in which HF replaces a borate's OH, and 6 (47%) off on average for the rest.", "smiles": "CC(=O)OO + [SiH3][SiH]([SiH3])[SiH3] >> CC(=O)O + O[Si]([SiH3])([SiH3])[SiH3]", "free_energy_at_25_C_kJ_per_mol": {"ωB97M-V": -395.1, "PBE0-D3(BJ)": -386.7, "r²SCAN-D4": -381.6, "LC-ωPBE-D3(BJ)": -396.7, "CCSD(T)": -402.4, "ωB97M-V in C-PCM": -390.6}, "energy_without_thermal_terms_by_ωB97M-V_kJ_per_mol": -402.5}, "starts_in_the_search": 10942, "doubts": ["Some of these results are doubtful; see the notes after them."], "series": ["Si–H, with H or SiH₃ on the centre, in which what changes is the number of SiH₃ groups on the centre", "Si–H, with OH or SiH₃ on the centre, in which what changes is the number of SiH₃ groups on the centre", "Si–H, with F or SiH₃ on the centre, in which what changes is the number of SiH₃ groups on the centre", "Si–H, with SiH₃ or GeH₃ on the centre, in which what changes is the number of GeH₃ groups on the centre", "M–H with three M′H₃ groups, in which what changes is the elements M and M′", "Si–H, with SiH₃ or OSiH₃ on the centre, in which what changes is the number of OSiH₃ groups on the centre", "Si(SiH₃)₃–H with each etchant"], "structures_ang": {"the separate cluster": ["Si -0.854 -2.035 -0.219", "Si -0.554 0.232 0.304", "Si -0.176 1.452 -1.663", "Si 1.281 0.477 1.745", "H 0.366 -2.557 -0.890", "H -1.093 -2.835 1.012", "H -2.010 -2.222 -1.136", "H -1.780 0.748 0.977", "H 1.048 0.942 -2.337", "H 0.017 2.896 -1.365", "H -1.322 1.314 -2.602", "H 1.491 1.907 2.096", "H 1.077 -0.292 3.001", "H 2.510 -0.028 1.078"], "the reactants' complex": ["Si -0.497 -2.968 2.130", "Si 0.294 -1.595 0.400", "Si 0.932 -2.911 -1.434", "Si 2.125 -0.348 1.169", "H -0.797 -0.677 -0.018", "O -1.977 2.441 -1.004", "O -2.351 1.736 0.182", "C -1.420 1.805 1.158", "C -1.913 1.134 2.403", "O -0.347 2.359 1.029", "O 1.221 3.134 -1.150", "O 1.299 0.975 -2.813", "O -1.352 0.504 -2.633", "H -0.875 -2.157 3.317", "H -1.689 -3.742 1.691", "H 0.562 -3.929 2.536", "H 1.572 -2.079 -2.488", "H -0.244 -3.600 -2.028", "H 1.910 -3.941 -0.995", "H 3.251 -1.273 1.467", "H 2.581 0.626 0.145", "H 1.788 0.388 2.415", "H -1.758 1.679 -1.642", "H -2.751 0.456 2.198", "H -1.078 0.591 2.866", "H -2.246 1.919 3.101", "H 0.605 2.886 -0.426", "H 2.062 3.323 -0.706", "H 1.843 0.280 -2.412", "H 1.353 1.743 -2.188", "H -1.734 0.634 -3.515", "H -0.369 0.608 -2.751"], "saddle 1": ["Si -0.026 2.148 0.625", "Si 0.021 -0.061 1.432", "Si -1.767 -0.469 2.893", "Si 1.720 0.324 3.114", "H 0.890 -1.241 0.903", "O -0.553 -0.947 -0.069", "O -1.984 -0.517 -0.829", "C -1.812 0.190 -1.907", "C -3.102 0.718 -2.484", "O -0.721 0.457 -2.429", "O 0.534 -2.985 -1.507", "O 1.492 -0.827 -2.492", "O 3.270 0.153 -0.895", "H -1.229 2.502 -0.177", "H 1.168 2.423 -0.227", "H 0.035 3.094 1.775", "H -3.082 -0.583 2.201", "H -1.562 -1.735 3.653", "H -1.878 0.630 3.893", "H 1.377 1.357 4.141", "H 3.017 0.767 2.512", "H 2.045 -0.922 3.878", "H 0.058 -2.418 -0.851", "H -3.087 0.597 -3.576", "H -3.146 1.796 -2.256", "H -3.981 0.225 -2.052", "H 1.133 -3.541 -0.984", "H 4.115 0.325 -1.341", "H 1.242 -1.760 -2.143", "H 0.630 -0.284 -2.391", "H 2.194 -0.430 -1.865", "H 2.991 1.016 -0.544"], "the products' complex": ["Si 0.371 0.913 -1.894", "Si -1.296 1.534 -0.345", "Si -3.198 0.193 -0.655", "Si -1.834 3.795 -0.726", "H 0.137 1.626 1.465", "O -0.786 1.311 1.234", "O 2.088 -2.072 0.074", "C 1.114 -2.680 -0.373", "C 1.180 -3.534 -1.605", "O -0.077 -2.650 0.188", "O 2.361 -0.655 2.384", "O -0.365 -1.185 2.305", "O 1.712 1.951 1.877", "H 0.101 1.586 -3.194", "H 1.711 1.343 -1.413", "H 0.405 -0.552 -2.135", "H -3.662 0.337 -2.061", "H -2.883 -1.238 -0.402", "H -4.303 0.601 0.252", "H -2.357 3.963 -2.109", "H -2.870 4.268 0.231", "H -0.632 4.659 -0.572", "H 0.553 -1.038 2.619", "H 1.042 -4.588 -1.313", "H 0.360 -3.271 -2.289", "H 2.148 -3.416 -2.105", "H 2.329 -1.191 1.553", "H 3.139 -0.958 2.876", "H -0.126 -2.061 1.025", "H -0.629 -0.302 1.951", "H 2.061 1.042 2.052", "H 2.206 2.269 1.106"], "saddle 2": ["Si -1.273 1.287 2.860", "Si 0.743 1.100 1.673", "Si 2.168 -0.563 2.525", "Si 1.811 3.171 1.391", "H 0.415 0.672 0.170", "O -0.175 0.684 -1.047", "O -0.829 0.620 -2.688", "C -0.376 -0.401 -3.358", "C -0.850 -0.412 -4.798", "O 0.361 -1.284 -2.915", "O -2.406 -0.306 -0.088", "O -1.196 -2.430 1.062", "O 1.074 -2.181 -0.413", "H -2.216 2.183 2.146", "H -0.958 1.876 4.188", "H -1.894 -0.045 3.061", "H 1.429 -1.830 2.742", "H 2.683 -0.077 3.833", "H 3.315 -0.789 1.612", "H 3.018 3.012 0.541", "H 2.218 3.697 2.720", "H 0.883 4.137 0.749", "H -1.061 0.334 -0.682", "H -1.350 -1.373 -4.988", "H 0.037 -0.350 -5.447", "H -1.532 0.418 -5.022", "H -2.971 -0.621 -0.810", "H -2.053 -1.126 0.351", "H -0.975 -2.211 1.980", "H -0.336 -2.377 0.569", "H 1.488 -3.028 -0.639", "H 0.811 -1.787 -1.279"]}, "notes_on_the_results": {"doubts": ["By PBE0-D3(BJ), r²SCAN-D4, CCSD(T) and ωB97M-V in C-PCM, saddle 2 is lower than saddle 1, so their own lowest path would cross that one."]}, "run_times": ["search by a learned potential (OrbMol-v2) plus a model of solvation, 2 runs (32 atoms): 374 to 773 s each on 32 vCPUs (AMD EPYC).", "convergence of saddles, with the descents to their ends, by B3LYP-D4 in C-PCM water, in PySCF, 2 runs (32 atoms): 1,099 to 1,121 s each on 16 vCPUs (AMD EPYC).", "relaxation of the lowest candidates by B3LYP-D4 in C-PCM water, in PySCF, 2 runs (32 atoms): 500 to 673 s each on 16 vCPUs (AMD EPYC).", "vibrations by B3LYP-D4 in C-PCM water, in PySCF, 4 runs (32 atoms): 792 to 867 s each on 32 vCPUs (AMD EPYC, Intel Xeon).", "def2-TZVPD single points in PySCF, in four functionals in SMD water, and in ωB97M-V also in C-PCM and a vacuum, 4 runs (32 atoms): 694 to 1,182 s each on 8 vCPUs (AMD EPYC, Intel Xeon).", "search by a learned potential (OrbMol-v2) plus a model of solvation, 4 runs (14 to 18 atoms): 21 to 634 s each on 16 vCPUs (AMD EPYC).", "relaxation of the lowest candidates by B3LYP-D4 in C-PCM water, in PySCF, 5 runs (8 to 18 atoms): 30 to 246 s each on 4 vCPUs (AMD EPYC).", "vibrations by B3LYP-D4 in C-PCM water, in PySCF, 3 runs (14 to 18 atoms): 98 to 214 s each on 16 vCPUs (AMD EPYC).", "search by a learned potential (OrbMol-v2) plus a model of solvation, 2 runs (8 to 9 atoms): 22 to 279 s each on 4 vCPUs (AMD EPYC).", "vibrations by B3LYP-D4 in C-PCM water, in PySCF, 2 runs (8 to 9 atoms): 50 to 58 s each on 4 vCPUs (AMD EPYC).", "def2-TZVPD single points in PySCF, in four functionals in SMD water, and in ωB97M-V also in C-PCM and a vacuum, 5 runs (8 to 18 atoms): 44 to 325 s each on 4 vCPUs (AMD EPYC)."]}